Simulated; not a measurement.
{"formula": "Tl2GeSe3", "space_group": "P-1", "property": "phonon spectrum", "method": {"name": "harmonic phonons by finite displacements in r²SCAN+rVV10", "program": "The DFT code for the forces and phonopy 4.13 for the interpolation, with our own scripts for the force constants and sums", "known_error": "In our tests of r²SCAN on insulators without moments, the highest optical frequency at Γ, without any longitudinal shift, was typically 1.3% from the measured one (91 crystals) and the entropy at 298 K 1.2% (62), with nine in ten within about 6 and 4%, but one soft polar mode was 30% too low."}, "notes": ["The force constants are from frozen waves at 8 distinct wavevectors, on a superlattice that is at least 13 Å across.", "The LO–TO splitting is from Born charges and ε∞ found by perturbation theory with r²SCAN.", "The optical frequencies at Γ are without the shift of the longitudinal modes.", "The sums over the modes are given whether or not the crystal survives to each temperature, and leave out anharmonicity and thermal expansion.", "An instability between the calculated wavevectors could be missed, as could a weak one to a uniform strain.", "The Debye temperature is that of a Debye spectrum with the same mean frequency, and can lie far from the usual one, which rests on the sound waves.", "Wavevectors q are in the reciprocal axes of the conventional cell.", "The vibrations are calculated without spin–orbit coupling, which can shift them with such heavy atoms.", "The remaining notes are on the crystal's structure and ground state.", "The gap in r²SCAN+rVV10 is typically 20 to 30% too narrow, by our tests."], "caution": "Some of these results are doubtful; see the notes after them.", "structure": {"cell": {"a": 6.893, "b": 6.885, "c": 8.728, "alpha": 91.09, "beta": 110.97, "gamma": 113.61}, "sites": [["Tl", "2i", 0.1126, 0.4422, 0.3322], ["Tl", "2i", 0.2503, 0.1778, 0.8938], ["Ge", "2i", 0.4318, 0.0483, 0.3126], ["Se", "2i", 0.2245, 0.9656, 0.4932], ["Se", "2i", 0.2357, 0.7755, 0.0794], ["Se", "2i", 0.4842, 0.6025, 0.7353]], "relaxed_in": "r²SCAN+rVV10", "starting_structure": "a calculated one from the Materials Project"}, "values": {"has_imaginary_modes": false, "highest_frequency_cm-1": 313, "optical_frequencies_at_gamma_cm-1": [26, 26, 29, 33, 36, 36, 38, 38, 42, 45, 47, 53, 62, 66, 68, 74, 75, 86, 93, 99, 109, 113, 114, 123, 143, 196, 209, 214, 258, 270, 293, 301, 301], "highest_longitudinal_frequency_at_gamma_cm-1": 313, "frequencies_at_zone_boundary_cm-1": {"q = (0, 1/2, 0)": [13, 14, 23, 27, 30, 32, 33, 33, 39, 40, 41, 44, 44, 52, 53, 57, 70, 71, 72, 86, 89, 91, 97, 108, 110, 110, 126, 142, 196, 209, 213, 257, 270, 296, 303, 310], "q = (0, 1/2, 1/2)": [16, 22, 24, 26, 28, 29, 30, 36, 40, 41, 42, 43, 46, 48, 52, 57, 67, 68, 77, 81, 89, 90, 104, 106, 110, 115, 121, 143, 196, 208, 214, 261, 270, 298, 305, 305], "q = (0, 0, 1/2)": [18, 19, 22, 23, 26, 29, 34, 36, 38, 39, 39, 43, 48, 51, 56, 60, 62, 66, 69, 84, 84, 94, 101, 110, 116, 117, 124, 144, 199, 209, 214, 269, 274, 295, 302, 303], "q = (1/2, 0, 1/2)": [18, 19, 25, 26, 30, 32, 34, 35, 39, 40, 40, 52, 53, 60, 65, 69, 70, 70, 82, 90, 91, 101, 106, 112, 116, 116, 121, 140, 195, 208, 211, 260, 276, 291, 299, 300], "q = (1/2, 1/2, 1/2)": [20, 21, 26, 26, 31, 34, 34, 39, 40, 42, 42, 49, 54, 61, 67, 68, 74, 74, 83, 92, 94, 98, 104, 105, 117, 117, 125, 136, 195, 207, 211, 257, 275, 291, 300, 307], "q = (1/2, 1/2, 0)": [21, 23, 24, 29, 30, 30, 35, 37, 39, 42, 42, 51, 55, 61, 63, 68, 72, 76, 79, 84, 97, 102, 106, 110, 115, 117, 124, 138, 194, 208, 211, 255, 276, 291, 302, 303], "q = (1/2, 0, 0)": [21, 23, 25, 26, 28, 35, 37, 38, 40, 43, 44, 46, 51, 60, 65, 67, 69, 74, 81, 85, 93, 102, 106, 114, 116, 117, 124, 137, 195, 208, 211, 259, 276, 292, 298, 303]}, "dispersion_cm-1": {"(ζ, 0, 0)": {"ζ = 0": [0, 0, 0, 26, 26, 29, 33, 36, 37, 38, 41, 45, 45, 47, 57, 62, 66, 69, 74, 78, 86, 99, 102, 109, 113, 116, 126, 143, 196, 209, 214, 258, 273, 293, 301, 303], "ζ = 1/4*": [14, 19, 24, 26, 29, 31, 34, 37, 38, 42, 43, 45, 51, 52, 60, 66, 69, 73, 76, 80, 89, 100, 107, 107, 115, 115, 125, 140, 196, 210, 211, 258, 274, 293, 299, 303], "ζ = 1/2": [21, 23, 25, 26, 28, 35, 37, 38, 40, 43, 44, 46, 51, 60, 65, 67, 69, 74, 81, 85, 93, 102, 106, 114, 116, 117, 124, 137, 195, 208, 211, 259, 276, 292, 298, 303]}, "(0, ζ, 0)": {"ζ = 0": [0, 0, 0, 26, 26, 29, 33, 36, 37, 38, 39, 42, 45, 47, 57, 62, 66, 70, 74, 84, 86, 93, 99, 109, 113, 115, 128, 143, 196, 209, 214, 258, 270, 293, 301, 313], "ζ = 1/4*": [7, 15, 23, 25, 27, 31, 32, 35, 37, 38, 40, 43, 44, 47, 56, 59, 69, 71, 73, 84, 86, 93, 99, 108, 109, 115, 127, 143, 196, 209, 214, 258, 270, 295, 302, 312], "ζ = 1/2": [13, 14, 23, 27, 30, 32, 33, 33, 39, 40, 41, 44, 44, 52, 53, 57, 70, 71, 72, 86, 89, 91, 97, 108, 110, 110, 126, 142, 196, 209, 213, 257, 270, 296, 303, 310]}, "(0, 0, ζ)": {"ζ = 0": [0, 0, 0, 26, 26, 29, 33, 36, 37, 38, 41, 44, 45, 47, 53, 62, 66, 72, 74, 81, 86, 93, 99, 109, 113, 121, 132, 143, 198, 209, 214, 268, 274, 293, 301, 303], "ζ = 1/4*": [10, 12, 23, 27, 27, 28, 31, 35, 36, 38, 42, 43, 44, 47, 55, 62, 66, 68, 73, 80, 86, 94, 100, 110, 113, 121, 126, 144, 198, 209, 214, 268, 274, 294, 301, 304], "ζ = 1/2": [18, 19, 22, 23, 26, 29, 34, 36, 38, 39, 39, 43, 48, 51, 56, 60, 62, 66, 69, 84, 84, 94, 101, 110, 116, 117, 124, 144, 199, 209, 214, 269, 274, 295, 302, 303]}}, "density_of_states": {"bin_width_cm-1": 20, "percent_of_modes": [4, 22, 15, 11, 8, 12, 4, 2, 0, 3, 6, 0, 2, 4, 3, 5]}, "mean_frequency_cm-1": 107, "mean_frequency_by_element_cm-1": {"Tl": 40, "Ge": 200, "Se": 121}, "debye_temperature_of_the_mean_frequency_K": 205, "widest_gap_cm-1": 50, "branch_groups": [{"branches": 28, "range_cm-1": [0, 144], "kinetic_energy_percent": {"Se": 49, "Tl": 43}}, {"branches": 1, "range_cm-1": [194, 199], "kinetic_energy_percent": {"Se": 93}}, {"branches": 2, "range_cm-1": [207, 214], "kinetic_energy_percent": {"Se": 73, "Ge": 27}}, {"branches": 2, "range_cm-1": [255, 277], "kinetic_energy_percent": {"Ge": 58, "Se": 42}}, {"branches": 3, "range_cm-1": [290, 313], "kinetic_energy_percent": {"Ge": 63, "Se": 37}}], "zero_point_energy_meV_per_atom": 19.9, "vibrational_free_energy_meV_per_atom": {"50 K": 17, "100 K": 6, "200 K": -29, "298 K": -75, "600 K": -262, "1000 K": -569}, "vibrational_entropy_J_per_K_mol_atoms": {"50 K": 13.7, "100 K": 25.7, "200 K": 40.7, "298 K": 50.2, "600 K": 67.3, "1000 K": 80.0}, "isochoric_heat_capacity_J_per_K_mol_atoms": {"50 K": 14.6, "100 K": 19.8, "200 K": 23.2, "298 K": 24.1, "600 K": 24.7, "1000 K": 24.9}, "isochoric_specific_heat_at_298_K_J_per_g_K": 0.201, "mean_on_site_force_constant_N_per_m": {"Tl": 24, "Ge": 213, "Se": 95}, "rms_displacement_along_one_axis_at_298_K_Å": null, "rms_displacement_along_one_axis_at_0_K_Å": null, "rms_displacement_by_axis_at_298_K_Å": null}, "ground_state": {"method": "r²SCAN+rVV10", "program": "dft", "energy_above_hull_meV_per_atom": 0, "magnetic_order": "none"}, "notes_on_the_results": {"notes": ["No mode is imaginary at the wavevectors that were calculated. Between them the interpolation dips to 4i cm⁻¹ in a few modes, which is probably its own error.", "The zone's boundary is listed only where a wave doubles the cell. The softest mode there has 68% of its kinetic energy on Tl and 31% on Se.", "The displacements are unsettled and may be far off, and the sums at 50 to 200 K are less sure than the rest, since they rest on the longest waves, which the interpolation makes too soft.", "The dispersion's lines are in the reciprocal axes of the conventional cell, and run from Γ up to the wave that doubles the primitive cell. A point with * is interpolated, which is least sure for the lowest branches, and can make a real mode imaginary. At ζ = 0 the longitudinal modes have their shift for that direction. Here the interpolation may well make the lowest modes too soft."]}, "run_times": {"this_property": ["r²SCAN+rVV10 single point, 163 runs: from 9 s (12 atoms, 96 k-points) to 95 s (24 atoms, 48 k-points) on 16 vCPUs, summing to 78 min.", "r²SCAN DFPT permittivity and Born charges with their ground state (12 atoms, 80 k-points, 180-point k-mesh for the density and further k-points of its own for the field's response): 4.5 min on 16 vCPUs (Intel Xeon).", "phonopy, phonon spectrum and thermal properties from given force constants (12 atoms): 5 s on 4 vCPUs (AMD EPYC).", "phonopy, phonon density of states from given force constants (12 atoms): 3 s on 4 vCPUs (AMD EPYC).", "phonopy, phonon dispersion from given force constants (12 atoms): 2 s on 4 vCPUs (AMD EPYC).", "Together these used 22 vCPU-hours."]}}